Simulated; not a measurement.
{"formula": "Hf2Fe2Ge2C", "space_group": "C2/m", "property": "Bader charges", "method": {"name": "r²SCAN, with Bader's analysis of the density", "program": "our DFT code", "known_error": "In our tests on over 100 crystals, our DFT code's and VASP's mean charges of an element differed by 0.01 e in the median, and by about 0.3 e at most, in perchlorates, where our DFT code's match a calculation with all the electrons."}, "notes": ["A Bader charge is not an oxidation state: in a salt it's usually smaller, and in an alloy it also counts how the atoms share the space.", "Our own script averages the atoms' charges, and gives any maximum of the density on a bond between two like atoms of a non-metal or metalloid to those atoms.", "Electrons between the atoms, as in an electride, count as an atom's unless the density has a maximum there.", "The values leave out spin–orbit coupling.", "The remaining notes are on the crystal's structure and ground state.", "r²SCAN puts the magnetic metals Cr, Fe and Co too low in energy beside many of their compounds, so one that has been made can seem unstable, most of all where that element is among its competing phases.", "r²SCAN can give a metal moments that are too large, or that the real one lacks, and can choose the wrong order."], "structure": {"cell": {"a": 10.242, "b": 3.561, "c": 6.592, "beta": 122.92}, "sites": [["Hf", "4i", 0.4408, 0, 0.724], ["Fe", "4i", 0.2057, 0, 0.0826], ["Ge", "4i", 0.1437, 0, 0.6548], ["C", "2a", 0, 0, 0]], "relaxed_in": "r²SCAN", "starting_structure": "a calculated one from the Alexandria database"}, "values": {"mean_charges_e": {"Hf": 1.72, "Fe": 0.24, "Ge": -1.05, "C": -1.81}, "mean_basin_volumes_Å3": {"Hf": 13.5, "Fe": 11.6, "Ge": 19.2, "C": 12.3}}, "ground_state": {"method": "r²SCAN", "program": "our DFT code", "energy_above_hull_meV_per_atom": 129, "magnetic_order": "antiferromagnetic"}, "run_times": {"this_property": ["Our DFT code, r²SCAN single point with Bader charges (14 atoms, 420 k-points, spin-polarised): 99 s on 16 vCPUs (AMD EPYC)."]}}